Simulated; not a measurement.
{"material": "Cu₁₁Sb₃ with Pt on 2 of 22 Cu sites", "family": "alloyed compounds of solder joints and wire bonds", "design": {"compound": "Cu11Sb3", "pad_additive": "Pt", "pad_percent": 10, "solder_additive": "none", "solder_percent": 50}, "formula": "Cu10PtSb3", "started_from": "a structure of the plain compound from a list of calculated crystals, which a learned potential may have relaxed", "space_group_of_that_start": "Amm2", "method": "r²SCAN, at 0 K, with the cell and atoms relaxed and without spin–orbit coupling", "check_against_measurements": {"summary": "For plain compounds the change of volume passed its check against diffraction, where differences between two missed by 1.6 percentage points (root mean square, 106 crystals), or 2.1 for those of Fe and Co (19). So did an additive's effect on it in alloys without Fe or Co, missing by 0.8 in 10 series. The heat was compared with calorimetry on 52 crystals, and on 11 additions, whose effects it missed by 3.7 kJ for each mole of atoms, against a bar of 2.5, and the energy above rivals is unchecked.", "properties": {"change of volume": {"bar": "missed, with an error in an additive's effect of 1.01 percentage points in alloys with Fe or Co, the only ones that missed, against a bar of 1 and 1.7 for predicting no change", "least_change_taken_as_resolved": "2.2 percentage points"}, "heat of reaction": {"bar": "missed, with an error in a change of 11 kJ for each mole of atoms, against a bar of 8 and 27 for predicting no change", "least_change_taken_as_resolved": "11.1 kJ/mol of atoms"}}}, "warnings": "The compound is in the lowest of the ordered structures that were tried, which isn't always the one that is known, and it may form only when hot or under pressure. Most measured compounds of Cu, Ni, Fe and Co give out more heat than is calculated, so a positive heat needn't mean that one doesn't form. The rivals are the elements and a list of binary compounds, calculated in the same way, with no solid solutions or ternary compounds. Phonons aren't tested.", "volume_change_on_forming_from_the_solid_elements_percent": -11.21, "heat_of_formation_kJ_per_mole_of_atoms": 2.43, "energy_above_its_rivals_kJ_per_mole_of_atoms": 13.4, "rivals_lowest_mixture_by_shares_of_the_atoms": {"Cu": 0.714, "Sb": 0.071, "PtSb2": 0.214}, "largest_move_of_an_atom_on_relaxing_angstrom": 0.2, "largest_strain_of_the_cells_shape_percent": 1.2, "passes_the_test_of_stability": false, "test_of_stability": "On relaxing, no atom moves by over 0.6 Å and the cell's shape strains by at most 12%. The crystal also lies at most 5 kJ for each mole of atoms above its rivals, or, if the compound without additives already lies above its own rivals, at most 5 kJ more than that.", "volume_cubic_angstrom_per_atom": 14.238, "density_g_per_cm3": 9.962, "structure_before_relaxing": {"cell_angstrom": [[4.8143, 0.0, 0.0], [0.0, 4.3145, 0.0], [-2.4072, 0.0, 9.6118]], "symbols": ["Cu", "Cu", "Cu", "Cu", "Cu", "Cu", "Cu", "Cu", "Pt", "Cu", "Cu", "Sb", "Sb", "Sb"], "fractional_positions": [[0.1965, 0.0, 0.0], [0.57704, 0.0, 0.85411], [0.72293, 0.0, 0.14589], [0.44648, 0.0, 0.57211], [0.87437, 0.0, 0.42789], [0.2723, 0.5, 0.85338], [0.41891, 0.5, 0.14662], [0.12731, 0.5, 0.56017], [0.56714, 0.5, 0.43983], [0.6548, 0.5, 0.7045], [0.95031, 0.5, 0.2955], [0.83452, 0.5, 0.0], [0.01288, 0.0, 0.70837], [0.30451, 0.0, 0.29163]]}, "structure_after_relaxing": {"cell_angstrom": [[4.8366, -0.0, -0.0534], [-0.0, 4.3135, -0.0], [-2.5248, -0.0, 9.5821]], "symbols": ["Cu", "Cu", "Cu", "Cu", "Cu", "Cu", "Cu", "Cu", "Pt", "Cu", "Cu", "Sb", "Sb", "Sb"], "fractional_positions": [[0.21236, 0.0, -0.00248], [0.58866, 0.0, 0.85635], [0.72676, 0.0, 0.14876], [0.43601, 0.0, 0.57685], [0.87745, 0.0, 0.431], [0.2912, 0.5, 0.85499], [0.43602, 0.5, 0.13601], [0.11124, 0.5, 0.56718], [0.52686, 0.5, 0.42786], [0.65421, 0.5, 0.70465], [0.93898, 0.5, 0.29989], [0.84976, 0.5, 0.00207], [0.01378, 0.0, 0.71189], [0.29668, 0.0, 0.28499]]}, "additives_sites": "One ordered arrangement, the lowest that the learned potential PET-MAD found on relaxing candidates. It also gave the starting volume.", "unused_percentage": "Where the design's additive is \"none\", nothing is added, and the percentage beside it has no effect.", "run_times": ["search of arrangements with the learned potential PET-MAD (28 atoms): 59 s on 16 vCPUs (AMD EPYC).", "r²SCAN relaxation of the cell, 2 runs (14 atoms): 300 to 1,250 s each on 16 vCPUs (Intel Xeon).", "r²SCAN bands in the DFT code (14 atoms): 95 s on 16 vCPUs (Intel Xeon)."]}